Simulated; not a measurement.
{"formula": "Sc6Mg2O", "space_group": "Fm-3m", "property": "magnetic moments under pressure", "method": {"name": "r²SCAN, from cells of slightly less and more volume with the shape and atoms relaxed, at 0 K", "program": "dft", "known_error": "In our tests of r²SCAN on three strongly magnetic metals, the net moment's fall with pressure was within 12% of the measured one in two of them, but three times too small in YFe₂, and in 29 crystals whose d ln m/d ln V was 1 or more, another meta-GGA found no magnetic order in half, and typically differed by a factor of two in the rest."}, "caution": "The crystal's structure or ground state is in some doubt; see the notes after the results.", "values": {"log_moment_slope_with_log_volume": 2.06, "hydrostatic_bulk_modulus_GPa": 65.3}, "structure": {"cell": {"a": 9.096}, "sites": [["Sc", "24e", 0.245, 0, 0], ["Mg", "8c", 0.25, 0.25, 0.25], ["O", "4a", 0, 0, 0]], "relaxed_in": "r²SCAN", "starting_structure": "a calculated one from the Alexandria database"}, "ground_state": {"method": "r²SCAN", "program": "dft", "energy_above_hull_meV_per_atom": 52, "magnetic_order": "ferromagnetic", "kind_of_order_is_decided_in_this_method": false}, "notes_on_the_results": {"notes": ["With 2% less and more volume (steps of 0.02 in ln V), and the shape and atoms relaxed, in the same magnetic order, the pressure changes by +1.36 and −1.25 GPa, which is a bulk modulus of 65.3 GPa.", "The integral of the spin density's size, which is 0.14 μB per atom, changes by −3.88% when squeezed and by +4.37% when stretched, so d ln m/d ln V is 2.06. The net moment changes by −0.041 and +0.047 μB per formula unit.", "The remaining notes are on the crystal's structure and ground state.", "The magnetic order is undecided, since the lowest states are too close to rank with confidence. DFT often gives a metal weak moments that the real one lacks, so this one's may not be real."]}, "run_times": {"this_property": ["r²SCAN relaxation in a fixed cell, 3 runs (9 atoms, 8×8×8 k-mesh, spin-polarised, 3 steps): 16 to 22 s each on 16 vCPUs (AMD EPYC), summing to 57 s."]}}